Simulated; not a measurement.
{"material": "amorphous Hf₄₁Al₃₉Si₂₀ oxynitride with 45% N", "nominal_atomic_percent": {"Al": 15.77, "Hf": 16.58, "N": 26.81, "O": 32.76, "Si": 8.09}, "how_its_cells_were_made": "The learned potential PET-MAD-S 1.6 cooled 6 melts of about 99 atoms (starting temperature 4100 to 4500 K) at 89 to 99 K/ps, with its pressure corrected to DFT's, to 45% of their starting temperature, and then to 300 K in a few ps. VASP, in r²SCAN+rVV10 without spin, then relaxed each glass's atoms and volume at 0 K. Springs kept the hot anions from pairing. So fast a quench leaves more disorder than a real glass has, and the composition may really crystallise or unmix.", "cell": "Number 2 of 6. One cell's values scatter about the glass's.", "atoms_in_the_cell": {"Al": 15, "Hf": 17, "N": 27, "O": 32, "Si": 8}, "structure": {"method": "A learned potential's quench, last relaxed in r²SCAN+rVV10 by our DFT code.", "cubic_cell_side_angstrom": 10.524, "positions_angstrom": {"Al": [[0.6, 1.65, 3.25], [9.32, 10.29, 4.29], [2.0, 0.02, 5.46], [4.21, 10.2, 3.29], [7.23, 9.15, 2.14], [3.09, 6.43, 8.25], [10.24, 8.04, 2.7], [1.27, 2.99, 0.96], [3.55, 3.12, 9.01], [4.09, 4.92, 3.67], [3.25, 9.7, 8.53], [8.41, 0.54, 7.28], [8.86, 9.28, 9.4], [5.36, 8.19, 7.49], [5.49, 2.43, 1.9]], "Hf": [[6.25, 0.51, 9.75], [2.44, 8.65, 0.54], [0.46, 5.08, 3.53], [8.61, 2.65, 9.87], [2.48, 7.4, 5.08], [9.54, 2.85, 5.96], [5.74, 7.75, 0.07], [3.4, 5.09, 0.87], [8.17, 6.11, 8.81], [10.5, 5.93, 6.54], [10.25, 6.26, 0.39], [6.99, 5.24, 2.1], [0.96, 0.91, 8.74], [7.58, 5.19, 5.7], [0.69, 4.12, 8.97], [2.26, 3.65, 6.08], [5.79, 7.56, 4.08]], "N": [[7.99, 9.37, 7.75], [8.3, 0.91, 5.41], [0.57, 0.14, 4.36], [2.37, 8.0, 9.01], [0.08, 9.51, 8.96], [1.33, 5.04, 0.29], [5.07, 9.56, 8.73], [1.62, 5.46, 5.23], [5.13, 4.26, 2.18], [6.04, 6.98, 8.65], [9.77, 4.17, 7.53], [9.08, 4.76, 10.16], [4.05, 6.74, 4.02], [3.99, 5.0, 9.14], [7.09, 3.16, 5.96], [4.1, 3.74, 5.08], [6.76, 4.54, 8.15], [9.45, 4.87, 5.01], [0.12, 2.34, 10.08], [8.47, 6.73, 6.83], [7.25, 2.39, 0.9], [7.43, 1.77, 8.31], [3.06, 2.85, 0.28], [2.57, 0.12, 9.99], [6.73, 5.81, 4.07], [2.04, 2.76, 8.01], [3.9, 7.2, 0.71]], "O": [[10.01, 1.34, 7.35], [8.83, 8.76, 5.12], [6.69, 7.42, 2.02], [9.65, 6.34, 2.33], [4.31, 1.53, 3.22], [5.89, 9.55, 3.3], [0.63, 8.13, 1.16], [8.36, 3.94, 2.71], [6.33, 5.62, 0.08], [0.72, 2.89, 4.91], [6.81, 1.97, 3.37], [3.26, 9.48, 4.64], [2.83, 1.59, 5.42], [9.3, 1.39, 2.87], [6.47, 9.56, 0.64], [3.39, 10.03, 1.76], [4.88, 1.23, 0.69], [2.55, 4.9, 2.7], [1.81, 5.35, 7.66], [10.43, 6.76, 8.77], [0.92, 7.45, 3.79], [5.43, 1.2, 5.44], [3.85, 7.35, 6.89], [8.89, 9.25, 2.69], [8.33, 0.29, 10.07], [6.36, 8.18, 5.99], [5.0, 2.45, 8.22], [2.21, 10.31, 7.24], [8.41, 7.68, 10.16], [0.92, 7.85, 6.69], [0.42, 3.35, 2.47], [1.76, 1.4, 1.83]], "Si": [[4.21, 2.1, 4.78], [6.91, 1.74, 5.02], [5.62, 5.39, 9.07], [8.03, 8.33, 6.44], [3.12, 1.08, 0.79], [6.46, 2.96, 7.61], [0.81, 8.17, 8.32], [8.13, 2.39, 2.37]]}}, "density": {"method": "The volume that VASP's r²SCAN+rVV10 gave after the learned potential's quench.", "known_error": "It was 4% from the measured density (root mean square) in 45 oxide glasses and dense films.", "g_per_cm3": 6.49}, "thermal_conductivity": {"method": "Calculated by the harmonic theory of Allen and Feldman, in r²SCAN+rVV10 without spin, by our plane-wave PAW DFT code. That relaxed the cell's atoms again at its volume, to 0.003 eV/Å, and found its force constants by perturbation theory, at 500 eV and Γ. They were interpolated to 4×4×4 wavevectors, with the long-ranged forces of the Born charges. A mode's diffusivity sums its couplings to the others by the heat flux, and we gave that sum's delta function a Gaussian's standard deviation of 1.4 meV, which is four spacings of the lower half of the modes. The modes have Bose–Einstein statistics, and the structure is frozen at every temperature. Anharmonicity, the long free paths of sound waves, any electrons' heat and a film's interfaces are left out.", "known_error": "It usually reads low, and it failed its check on films. For about 55 bulk oxide glasses at room temperature, it gave a median 0.8 of the measured value, and 0.65 to 1.1 for eight in ten. About a quarter of those were measured as diffusivities, which we multiplied by our own heat capacities. For 19 oxide and nitride films the median was 0.8 too, but that range was 0.5 to 1.6, and it predicted the changes between one laboratory's films no better than assuming none. In–Zn and In–Ga–Zn oxides read 0.45 to 0.75, and no oxide of Hf or Zr could be checked. Other temperatures are nearly unchecked, and the cold values can be much lower still, as Si₃N₄'s was at 100 K.", "at_300_k_w_per_m_k": 0.819, "along_x_y_and_z_at_300_k_w_per_m_k": [0.915, 0.75, 0.791], "by_temperature_w_per_m_k": {"100 K": 0.34, "150 K": 0.505, "200 K": 0.638, "250 K": 0.741, "300 K": 0.819, "400 K": 0.921, "500 K": 0.981, "600 K": 1.02}}, "dielectric_response": {"method": "Perturbation theory in r²SCAN+rVV10 by our DFT code, on a shifted 2×2×2 mesh, with the ions' part from the harmonic modes at Γ. One soft mode can dominate that part in a cell.", "known_error": "These weren't themselves checked against measurements. In 356 oxide cells both constants were a median 2% above those of a method in VASP, whose static constant erred by about 25% against measured oxides. That one was 1.6 to 1.8 times too high for five of nine films with much La or Zr, and only 0.4 to 0.6 of the four highest measured constants, those of Nb₂O₅, SrTa₂O₆, LaLuO₃ and a bismuth borate.", "electronic_dielectric_constant": 4.52, "static_dielectric_constant": 16.7, "mean_born_charges_e": {"Al": 2.9, "Hf": 4.51, "N": -2.75, "O": -2.26, "Si": 3.31}}, "run_times": ["r²SCAN+rVV10 relaxation, perturbation theory with a field and Allen–Feldman sums in our DFT code (99 atoms): 540 s on 16 vCPUs (AMD EPYC)."]}